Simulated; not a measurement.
{"formula": "Ca3Sc2Ge3O12", "space_group": "Ia-3d", "property": "vacancy", "of": {"defect": "O vacancy", "charge": 0}, "method": {"name": "r²SCAN supercell, relaxed in a fixed cell", "program": "dft", "known_error": "In 25 pure metals the vacancy's energy was 0.3 eV from the measured one on average and up to 1.1 eV off, and O's in twelve oxides 0.8 eV and up to 1.9; no alloy or metallic compound was checked, and of magnetic compounds only two oxides, whose O vacancies were 0.3 and 0.9 eV too high."}, "notes": ["It is in a supercell of 80 atoms that repeats every 10.8 Å.", "In the compound the chemical potential of O is at most its element's, and wherever it is lower, the vacancy costs less by as much.", "Only the neutral defect was calculated, though in a crystal with a gap a charged one may cost less.", "The remaining notes are on the crystal's structure and ground state.", "The gap in r²SCAN is typically 20 to 30% too narrow, by our tests."], "structure": {"cell": {"a": 12.511}, "sites": [["Ca", "24c", 0.125, 0, 0.25], ["Sc", "16a", 0, 0, 0], ["Ge", "24d", 0.375, 0, 0.25], ["O", "96h", 0.0349, 0.0528, 0.6552]], "relaxed_in": "r²SCAN", "starting_structure": "a measured one from the Crystallography Open Database"}, "values": {"formation_energy_with_its_atom_put_in_its_element_eV": 4.44, "the_same_with_no_atom_moved_eV": 5.19, "element_as": "O₂ molecules", "change_of_net_moment_muB": 0.0}, "ground_state": {"method": "r²SCAN", "program": "dft", "energy_above_hull_meV_per_atom": 0, "magnetic_order": "none"}, "notes_on_the_results": {"notes": ["Relaxing moves the nearest atoms: 1 Ge by 0.26 Å inwards; 1 Sc by 0.10 Å outwards.", "The crystal's gap in r²SCAN is 4.30 eV, and the vacancy leaves 2.0 electrons in it, about 1.4 eV above the valence band.", "A learned potential (PET-OMat) gave DFT its first guess, and found no other low minimum by pushing the atoms around this vacancy."]}, "run_times": {"this_property": ["The learned potential PET-OMat, relaxations of a supercell with a vacancy (79 atoms, 1 defect position): 58 s on 16 vCPUs (AMD EPYC).", "r²SCAN relaxation in a fixed cell, 2 runs (2×2×2 k-mesh): 16 s (80 atoms, 5 steps) and 42 s (79 atoms, 7 steps) on 16 vCPUs.", "r²SCAN single point, 5 runs: from 14 s (80 atoms, 3×3×3 k-mesh) to 2.8 min (79 atoms, 3×3×3 k-mesh) on 16 vCPUs (Intel Xeon), summing to 5.8 min.", "r²SCAN single point (80 atoms, 2×2×2 k-mesh): 35 s on 4 vCPUs (AMD EPYC).", "Together these used 2.1 vCPU-hours.", "Its runs, timed or not, include those on the perfect crystal, but not any shared ones behind its element's energy."]}}